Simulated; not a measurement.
{"formula": "LiYPdGe", "space_group": "F-43m", "property": "band gap", "method": {"name": "HSE06, without phonons or spin–orbit coupling, but for the values that name the coupling", "program": "dft", "known_error": "In our tests on nine compounds of Pd, Pt or Ir without moments, none an oxide, fluoride or chloride, HSE06 missed the measured gap by 0.3 eV on average, either way."}, "notes": ["HSE06's band edges were sought on its k-mesh, at points where the ground state's bands lie at or near their edges, and where its own levels pointed to a narrower gap. So a place that symmetry doesn't fix is usually taken from those bands, and is only rough.", "Coordinates of k are in the reciprocal axes of the conventional cell."], "structure": {"cell": {"a": 6.496}, "sites": [["Li", "4a", 0, 0, 0], ["Y", "4c", 0.25, 0.25, 0.25], ["Pd", "4b", 0.5, 0.5, 0.5], ["Ge", "4d", 0.75, 0.75, 0.75]], "relaxed_in": "r²SCAN", "starting_structure": "a calculated one from the Open Quantum Materials Database"}, "values": {"band_gap_eV": 0.6, "gap_type": "indirect", "valence_top_at": "near k = (0.21, 0.21, 0)", "conduction_bottom_at": "near k = (0.4, 0, 0)", "least_direct_gap_eV": 1.09, "least_direct_gap_at": "near k = (0.22, 0.11, 0)", "band_gap_with_spin_orbit_eV": 0.6}, "ground_state": {"method": "r²SCAN", "program": "dft", "energy_above_hull_meV_per_atom": 55, "band_gap_eV": 0.52, "magnetic_order": "none"}, "notes_on_the_results": {"notes": ["At their nearest, the two edges' k-points lie 0.27 Å⁻¹ apart.", "Spin–orbit coupling doesn't change the gap in r²SCAN on this structure, and so is taken not to change HSE06's."]}, "run_times": {"this_property": ["HSE06 single point with band energies (4 atoms, 6×6×6 k-mesh, bands at 3 k-points): 12 s on 16 vCPUs (Intel Xeon).", "r²SCAN+SOC single point with band energies (4 atoms, 6×6×6 k-mesh, with a search for the band edges over many further k-points): 12 s on 4 vCPUs (Intel Xeon).", "Together these used 4.0 vCPU-minutes.", "Of these, the runs added for a study of the band edges with spin–orbit coupling (methods run: r²SCAN+SOC) used 48 vCPU-seconds.", "A calculation may also rest on runs that weren't added for it."]}}